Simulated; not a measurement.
{"formula": "MnS", "space_group": "F-43m", "property": "relaxed structure and ground state", "method": {"name": "RPBE", "program": "dft", "in_general": "The crystal is relaxed with density functional theory in a plane-wave PAW code, using RPBE, a GGA functional, with spin. DFT starts from a learned potential's guess (PET-MAD or PET-OMat) where that lies near the starting structure, and from the starting structure too where the guess goes far. A few collinear magnetic orders are tried wherever a moment survives, and the relaxation keeps the starting symmetry unless such an order lowers it. All this is at 0 K, for perfectly ordered crystals, without zero-point energy, spin–orbit coupling, a Hubbard U or long-range dispersion forces."}, "structure": {"cell": {"a": 5.578}, "sites": [["Mn", "4a", 0, 0, 0], ["S", "4c", 0.25, 0.25, 0.25]], "relaxed_in": "RPBE", "starting_structure": "a measured one from the Crystallography Open Database", "before_relaxation": {"space_group": "F-43m", "cell": {"a": 5.6}, "sites": [["Mn", "4a", 0, 0, 0], ["S", "4c", 0.25, 0.25, 0.25]]}}, "values": {"volume_Å3_per_atom": 21.69, "density_g_per_cm3": 3.33, "formation_energy_eV_per_atom": -0.709, "band_gap_eV": 1.44, "least_direct_gap_eV": 1.58, "magnetic_order": "antiferromagnetic", "net_spin_moment_μB_per_formula_unit": 0.0, "largest_atomic_spin_moment_μB": 3.98}, "measured": ["Measured at an unlisted temperature: a = 5.600 Å (Wyckoff, Crystal Structures, volume 1, 1963; COD 9008854). The relaxed volume is 1.2% smaller."], "notes_on_the_results": {"notes": ["Relaxed MnS: space group F-43m, 2 atoms in the primitive cell, 21.69 Å³ per atom, 3.33 g/cm³", "Neighbours: Mn has 4 S at 2.42 Å [MnS₄ tetrahedron]. S has 4 Mn at 2.42 Å. The shortest Mn–Mn distance is 3.94 Å.", "Formation energy: −0.709 eV per atom, from α-Mn (space group I-43m, taken as ferrimagnetic, unlike the real metal) and orthorhombic S₈ (space group Fddd).", "Magnetism: antiferromagnetic, with no net moment. Spins are opposed in 2/3 of the Mn–Mn pairs at 3.94 Å and in 1/3 at 5.58 Å. The moments within atomic spheres, whose radii are about 0.4 of each atom's shortest bond and so grow with it, are Mn ±3.98 μB.", "This is the lowest state found from five collinear starts. On the structure relaxed from parallel spins, rougher runs with fewer k-points give the states these energies in meV per Mn, by the share of Mn–Mn pairs that are opposed: this order (2/3 at 4.05 Å and 1/3 at 5.72 Å), −210; 2/3 at 4.05 Å and none at 5.72 Å, −208; 7/12 at 4.05 Å and half at 5.72 Å, −187; half at 4.05 Å and all at 5.72 Å, −161; parallel, 0. With each relaxed and with the full k-points, this state lies 249 meV per Mn below parallel spins.", "This order strains the crystal by up to 0.8%, which is averaged out in the structure above.", "Band gap (RPBE): 1.44 eV, indirect. The least direct gap is 1.58 eV. That is in the zone of the magnetic cell, which is 4 times as large as the crystal's primitive cell and folds its bands."]}, "run_times": {"this_calculation": ["RPBE single point, 13 runs (spin-polarised): from 2 s (2 atoms, 6×6×6 k-mesh, light settings) to 38 s (8 atoms, 256 k-points) on 4 vCPUs (Intel Xeon), summing to 3.0 min.", "RPBE relaxation, 4 runs (spin-polarised): from 14 s (4 atoms, 108 k-points, 6 steps) to 77 s (8 atoms, 75 k-points, 5 steps) on 4 vCPUs (Intel Xeon), summing to 2.9 min.", "RPBE single point with band energies, 2 runs (8 atoms, 256 k-points, spin-polarised): 32 s (bands at 11 k-points) and 73 s (bands at 39 k-points) on 4 vCPUs (Intel Xeon).", "Together these used 31 vCPU-minutes."]}}